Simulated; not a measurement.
{"fragment": "NHNH", "formula": "H2N2", "face": "Cu(111)", "about": "Part of a network of reactions for the thermal atomic layer deposition of Cu on itself. The slab was cut from the crystal at rev-vdW-DF2's lattice (a = 3.608 Å), and is 6.2 Å thick, with its lowest 50% of atoms held. In rev-vdW-DF2's tests of this slab with Cl, CO and an adatom, a finer k-mesh than the energies' moved an energy of adsorption by up to 0.02 eV (1.4%), a wider cell (where the site was the same) by 0.03 eV (2.2%), and more held layers by 0.04 eV (3.0%), where the percentages are of those energies' mean size.", "method": "Plane-wave PAW DFT. rev-vdW-DF2 made the structures and vibrations, from starts that learned potentials proposed, and r²SCAN+rVV10, optB88-vdW and RPBE are single points on those structures. optB88-vdW is close kin to rev-vdW-DF2, so their agreement shows little, and RPBE has no dispersion, so it binds large fragments too weakly. A star marks what is adsorbed. Each fragment is alone in its cell on a clean face, where a film that grows is crowded and rough. Energies are electronic, with no zero-point energy unless they say so. The slab is Cu64, with its lowest 32 atoms held, in a cell of 0.90 nm² by 22.5 Å, with a dipole correction. Its k-mesh is 2×2 shifted for structures and 4×4 shifted for energies, which are extrapolated from a Gaussian smearing of 0.2 eV. Each energy had a search for lower electronic states. rev-vdW-DF2's also tested for a magnet, and the other methods have spin only where it found one. Free molecules and solids were relaxed in rev-vdW-DF2 too, in cells and meshes of their own, and each method has one cutoff for them and the slab. Atoms count as bonded within 1.22 times the sum of their covalent radii plus 0.1 Å, and hollows of different stacking aren't told apart. Wavenumbers are with the slab held still, so by the reduced mass the stretch of a bond to one of its atoms is too low, by up to about half where that atom is much the lighter.", "search": "The learned potential PET-MAD relaxed 40 starts, which were made by docking it at random sites. It then tried 16 changes to the lowest. Another learned potential relaxed 96 more starts. DFT relaxed 3 of the proposed structures.", "known_errors": ["Against 9 binding energies of H, O and small molecules on Ru, Rh and Ir, derived from measurements, the mean absolute error was 0.33 eV (29% of the mean size) in rev-vdW-DF2, 0.49 (43%) in r²SCAN+rVV10, 0.33 (29%) in optB88-vdW and 0.29 (25%) in RPBE. In rev-vdW-DF2, all of them were too strong. RPBE's error is mostly that of NH₃ and two alkanes, which it binds too weakly or not at all. In rev-vdW-DF2, 7 differences between them of over 0.2 eV (0.61 on average) were 25% off, and 100% had the right sign. So rev-vdW-DF2 missed our pass mark (0.2 eV and 25%, with differences under 50% off and 85% right in sign). Trends between faces are barely tested. No measured case had a halogen, a precursor or a large ligand, or was on Mo or a compound.", "A random 75 early fragments were searched again, about three times as hard and from another seed. In rev-vdW-DF2 that found a state over 0.1 eV lower (3% of a mean formation energy) in 6 of them, by at most 0.8 eV. The larger ones among them had had about 50 to 65 starts on PET-MAD, where later ones have 112."], "adsorption_energy_eV": {"reaction": "NHNH(g) → NHNH*", "rev-vdW-DF2": -0.96, "r²SCAN+rVV10": -1.34, "optB88-vdW": -0.91, "RPBE": -0.1, "range": "1.24 eV, 150% of their mean size (0.43 eV without RPBE)", "signs": "agree"}, "formation_energy_eV": {"reaction": "2 NH3(g) → NHNH* + 2 H2(g)", "rev-vdW-DF2": 2.29, "r²SCAN+rVV10": 2.24, "optB88-vdW": 2.27, "RPBE": 3.16, "range": "0.92 eV, 37% of their mean size (0.05 eV without RPBE)", "signs": "agree"}, "desorption": {"about": "Whole, by detailed balance with an ideal gas, assuming that every collision sticks with no barrier, on 15 sites a nm². It may react sooner. The adsorbate's atoms vibrate harmonically on a rigid slab, with imaginary modes and those under 50 cm⁻¹ raised to that, which understates the entropy of what is loosely bound.", "°C": [200, 300, 400], "rev-vdW-DF2_zero_point_change_on_adsorbing_eV": 0.04, "free_energy_of_adsorption_at_10_Pa_eV": {"rev-vdW-DF2": [0.28, 0.53, 0.77], "r²SCAN+rVV10": [-0.1, 0.15, 0.39], "optB88-vdW": [0.33, 0.58, 0.82]}, "log10_rate_constant_per_s": {"rev-vdW-DF2": [7.1, 8.8, 9.9], "r²SCAN+rVV10": [3.1, 5.4, 7.0], "optB88-vdW": [7.7, 9.2, 10.2], "range": [4.6, 3.8, 3.2]}, "unbound_at_this_structure_or_too_weakly_bound_for_a_rate_in": ["RPBE"]}, "in_rev-vdW-DF2": {"bonded": "N to 2 Cu (×2)", "bonds_to_the_slab_Å": {"N1–Cu(s)": [1.96, 2.19], "N3–Cu(s)": [1.96, 2.19]}, "own_bonds_Å": {"N1–H2": 1.03, "N1–N3": 1.36, "N3–H4": 1.03}, "bader_charge_e": -0.51, "bader_charges_e": {"N1": -0.62, "H2": 0.36, "N3": -0.62, "H4": 0.36}, "work_function_eV": {"clean": 5.02, "with_it": 4.25}, "d_band_centre_of_the_bonded_atoms_when_clean_eV": -2.44, "largest_move_of_a_slab_atom_Å": 0.14, "wavenumbers_cm-1": "134 149 210 334 397 480 693 1069 1217 1393 3274 3298", "poses_and_their_eV_above_it_on_the_structures_mesh": [["N to 2 Cu (×2)", 0.0], ["N to 2 Cu (×2)", 0.02], ["N to 1 Cu", 0.17]], "structure_Å": "N1 0.00 0.00 1.65; H2 -0.42 0.53 2.43; N3 1.36 0.02 1.65; H4 1.77 0.54 2.43; Cu(s) -0.71 -0.91 0.07; Cu(s) 0.66 1.39 0.08; Cu(s) 2.06 -0.91 0.06"}, "run_times": ["a search for a fragment's poses with the learned potential PET-MAD (68 atoms): 215 s on 16 vCPUs (Intel Xeon).", "relaxations with a learned potential, and not DFT (68 atoms): 4 s on one shared H100.", "rev-vdW-DF2 relaxation of a slab, 4 runs (64 to 68 atoms): 33 to 246 s each on 16 vCPUs (AMD EPYC, Intel Xeon).", "rev-vdW-DF2 single point on a slab, with a search for lower electronic states, 3 runs (64 to 68 atoms): 61 to 339 s each on 16 vCPUs (AMD EPYC, Intel Xeon).", "r²SCAN+rVV10 single point on a slab, with a search for lower electronic states, 2 runs (64 to 68 atoms): 156 to 194 s each on 16 vCPUs (AMD EPYC).", "optB88-vdW single point on a slab, with a search for lower electronic states, 2 runs (64 to 68 atoms): 51 to 54 s each on 16 vCPUs (AMD EPYC).", "RPBE single point on a slab, with a search for lower electronic states, 2 runs (64 to 68 atoms): 38 to 42 s each on 16 vCPUs (AMD EPYC).", "rev-vdW-DF2 force constants of an adsorbate by finite differences in the DFT code (68 atoms): 266 s on 16 vCPUs (AMD EPYC)."]}